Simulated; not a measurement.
{"material": "amorphous SiO₂/largely crystalline HfO₂ with an oxide layer of 50% Lu and 50% P", "family": "dipole layers between amorphous silica and largely crystalline hafnia", "design": {"dopant": "P", "codopant": "Lu", "share": 50}, "added_cations_1e14_per_cm2": {"Lu": 3.63, "P": 3.63}, "method": "Learned potentials made this structure. NEP89 quenched the two films, and PET-MAD relaxed them, and then, with every mass set to 25 u, melted the middle of the stack at 5000 K, held it at 3200 K for 4.5 ps, cooled it to 1400 K in 9 ps and then to 100 K, and relaxed it. r²SCAN at 500 eV (PAW, Γ point, dipole correction) then relaxed it for up to 12 steps, towards 0.12 eV/Å. Atoms tagged 0 stayed where the potentials put them, and those tagged 2 moved as one body. The undoped stacks' and crystalline oxides' values were calculated beforehand in the DFT code, with the same PAW files. A threshold shift is the vacuum step of a blank, which is the same stack with a layer of HfO₂, less this stack's. In trials with P alone, no chain of bonds joined the silica to the hafnia in 3 of 16 cells. The shift of such a cell is that of two separate faces with the oxide between them, and not of a bonded gate stack.", "check_against_measurements": "This method missed its check: for six elements, differences between mean shifts were 0.32 V off, where 0.25 was allowed and predicting no change gives 0.44. That supports a large change's direction, and not its size. The other quantities are unchecked. No measured shift was compared for Lu. No measured shift was compared for P.", "limits": "There is no silicon channel, gate metal or fixed charge, and the layer was put at the interface by hand. The potentials have no explicit long-range electrostatics. PET-MAD's energies favour large dipoles more than r²SCAN's do, so it probably exaggerates differences between layers. The slab's free faces can set its gap. The melt's height is fixed by an assumed volume for each oxide, which the added thickness mostly repeats.", "note": "This is one small glass. Its step scatters from glass to glass by 0.6 to 1.2 V, depending on the layer, so only the mean of many is a prediction. A state's shares are as the DFT code divides it among the atoms, and another division would give other shares.", "zero_of_the_shifts": "The blank only adds HfO₂ to HfO₂, which should shift nothing, yet its vacuum step lies 0.26 ± 0.05 V from that of the stack with no layer, for an unknown cause. So the zero of these shifts is unsure by about that much, and those from the blank were mostly more negative than the measured ones.", "threshold_shift_of_all_cells_V": {"mean": -0.295, "standard_error": 0.094, "cells": 126, "mean_from_the_stack_with_no_layer": -0.034}, "r2SCAN": {"vacuum_step_hafnia_less_silica_eV": -0.894, "slab_gap_eV": 4.381, "highest_filled_state_shares": {"O": 0.95, "Si": 0.0, "Hf": 0.05, "Lu": 0.0, "P": 0.0}, "lowest_empty_state_shares": {"O": 0.39, "Si": 0.0, "Hf": 0.61, "Lu": 0.0, "P": 0.0}, "threshold_shift_V": -0.728, "largest_force_left_eV_per_angstrom": 0.052, "dopants": {"Lu": {"effective_coordination_number": 5.25, "oxygen_bond_angstrom": 2.225, "share_of_its_oxygens_on_Si": 0.21, "share_of_its_oxygens_on_Hf": 0.47}, "P": {"effective_coordination_number": 3.94, "oxygen_bond_angstrom": 1.539, "share_of_its_oxygens_on_Si": 0.12, "share_of_its_oxygens_on_Hf": 0.5}}, "Si_O_Si_bridges": 45, "oxygens_on_one_Si": 6, "O_O_bonds": 0}, "structure_from_the_learned_potentials": {"cell_angstrom": [10.5, 10.5, 30.0], "elements": "O Si O Si O O O Si Si Si Si O O O O O O O Si O O O O O O O O Si Si O O O Si Si Si Si O O O O O Si O Si Si O O Si O O O Si Si Si O O Si O O O O O O O O O O Si Si O O Si O O O O Hf O Hf O Hf O O O O O O O Hf O O O O Hf O Hf Hf Hf Hf Hf O O O O O O O O Hf Hf O O O O O O O O Hf Hf O O Hf O Hf O O Hf O Hf O Hf O O Hf O Hf O Hf Hf O Hf O O Lu Lu O O O O P O P O O Lu O O O O O O O O Lu P P O", "tags": "111000110111011110001100110111010010110011110001111000000001000001000001122112111111121221121221221122221211112111222112122222222112112122121122111111111111111111111111", "positions_angstrom": [[7.038, 8.999, 13.304], [2.122, 3.491, 11.22], [6.071, 2.926, 9.266], [8.991, 2.382, 6.595], [5.299, 9.043, 7.495], [9.316, 6.219, 5.509], [0.956, 2.582, 11.848], [7.179, 2.248, 12.059], [4.609, 7.704, 8.077], [2.274, 6.243, 12.551], [5.892, 4.216, 10.219], [2.064, 0.328, 10.99], [9.418, 9.768, 7.857], [6.223, 1.027, 12.618], [7.078, 5.278, 9.938], [3.471, 7.112, 11.928], [4.44, 4.936, 9.909], [3.86, 3.095, 8.383], [1.38, 1.75, 6.954], [6.755, 5.609, 5.502], [2.02, 6.49, 14.088], [4.673, 7.756, 9.691], [10.026, 8.776, 5.508], [5.055, 3.831, 6.243], [6.063, 3.523, 11.749], [7.833, 1.736, 10.64], [8.08, 2.36, 7.949], [4.78, 7.79, 11.302], [5.798, 10.019, 12.987], [2.936, 1.779, 13.29], [10.437, 7.407, 7.707], [4.307, 9.203, 16.551], [5.292, 5.45, 6.175], [2.692, 6.386, 6.526], [2.764, 1.09, 9.728], [8.342, 5.941, 9.135], [6.121, 7.038, 11.884], [9.613, 5.792, 10.125], [0.071, 2.704, 6.868], [8.96, 0.892, 5.891], [1.839, 4.373, 9.884], [1.679, 1.147, 12.419], [0.894, 6.573, 11.787], [10.025, 7.035, 11.115], [9.948, 10.167, 6.359], [8.339, 5.241, 7.694], [8.464, 3.611, 5.676], [7.199, 1.777, 9.147], [8.806, 7.306, 12.176], [0.664, 0.255, 13.257], [2.727, 4.616, 12.288], [4.161, 2.634, 6.861], [5.199, 0.071, 8.009], [8.218, 5.172, 6.075], [0.951, 0.298, 6.356], [2.693, 2.35, 6.189], [10.4, 7.28, 6.076], [2.547, 5.174, 7.619], [3.906, 0.121, 8.988], [10.275, 8.381, 10.186], [8.208, 7.57, 8.976], [5.4, 6.366, 7.542], [3.919, 6.022, 5.492], [6.625, 0.3, 8.717], [1.715, 1.569, 8.518], [3.254, 2.431, 10.628], [4.995, 1.237, 6.883], [9.597, 8.398, 8.707], [3.162, 4.442, 8.947], [3.12, 7.67, 7.42], [1.366, 6.71, 5.675], [7.351, 7.445, 12.878], [0.274, 6.48, 20.821], [1.829, 9.652, 24.504], [1.83, 6.154, 24.508], [0.545, 1.915, 15.576], [1.003, 2.79, 18.964], [1.827, 2.652, 24.504], [6.464, 6.054, 18.666], [8.128, 6.324, 19.981], [3.483, 10.42, 18.02], [2.365, 1.621, 18.096], [7.442, 4.143, 18.711], [10.233, 4.424, 19.183], [7.681, 0.539, 18.423], [4.234, 4.404, 22.494], [5.498, 9.75, 20.881], [9.483, 4.41, 22.493], [2.98, 7.903, 24.079], [3.162, 9.266, 19.514], [0.151, 9.616, 20.842], [9.487, 7.902, 22.495], [3.129, 6.368, 20.138], [2.976, 0.903, 24.077], [6.754, 0.905, 22.691], [8.61, 4.235, 20.274], [0.394, 9.652, 22.974], [5.644, 6.154, 22.979], [1.417, 5.763, 19.406], [4.413, 8.015, 20.337], [9.48, 0.909, 22.492], [1.509, 4.404, 22.69], [9.52, 9.656, 24.442], [9.518, 2.657, 24.444], [5.552, 5.983, 20.774], [9.522, 6.154, 24.45], [2.941, 0.515, 15.853], [7.387, 6.468, 14.214], [9.451, 0.718, 20.434], [4.288, 4.4, 20.354], [6.758, 4.406, 22.688], [1.563, 4.081, 17.357], [0.256, 2.343, 20.787], [5.116, 1.108, 18.483], [4.23, 0.904, 22.494], [7.081, 6.154, 24.507], [4.271, 9.655, 24.452], [9.942, 1.404, 18.412], [1.276, 5.607, 15.679], [8.225, 0.905, 24.076], [5.379, 2.681, 20.784], [4.271, 6.152, 24.448], [8.23, 7.903, 24.078], [1.514, 7.904, 22.688], [2.976, 4.402, 24.078], [7.078, 2.656, 24.505], [6.761, 7.903, 22.69], [5.64, 2.655, 22.978], [7.08, 9.653, 24.505], [6.315, 0.908, 20.102], [5.633, 7.809, 18.836], [5.642, 9.653, 22.979], [1.458, 9.434, 17.42], [8.003, 2.214, 20.534], [0.391, 2.654, 22.975], [4.483, 2.732, 15.839], [8.228, 4.405, 24.078], [1.505, 0.903, 22.688], [2.368, 2.558, 16.129], [0.393, 6.155, 22.978], [9.282, 10.404, 16.478], [9.285, 8.044, 20.424], [4.236, 7.91, 22.497], [4.268, 2.654, 24.446], [4.178, 3.5, 13.827], [6.059, 3.017, 17.236], [2.655, 9.016, 14.537], [2.338, 3.968, 19.939], [2.444, 4.126, 14.927], [10.116, 8.035, 18.506], [0.662, 8.134, 17.382], [1.559, 6.825, 17.609], [6.535, 5.557, 15.194], [4.923, 10.207, 14.371], [6.522, 6.23, 16.584], [0.712, 10.202, 15.24], [8.186, 2.164, 16.655], [5.182, 5.349, 14.542], [4.906, 9.336, 11.822], [0.186, 7.914, 15.952], [8.248, 2.662, 13.133], [7.186, 4.173, 15.436], [10.112, 4.919, 15.173], [8.107, 9.69, 20.499], [9.225, 3.09, 14.913], [3.719, 9.768, 15.248], [8.76, 0.95, 17.418], [4.978, 4.592, 18.464]]}, "structure_after_r2SCAN": {"cell_angstrom": [10.5, 10.5, 30.0], "elements": "O Si O Si O O O Si Si Si Si O O O O O O O Si O O O O O O O O Si Si O O O Si Si Si Si O O O O O Si O Si Si O O Si O O O Si Si Si O O Si O O O O O O O O O O Si Si O O Si O O O O Hf O Hf O Hf O O O O O O O Hf O O O O Hf O Hf Hf Hf Hf Hf O O O O O O O O Hf Hf O O O O O O O O Hf Hf O O Hf O Hf O O Hf O Hf O Hf O O Hf O Hf O Hf Hf O Hf O O Lu Lu O O O O P O P O O Lu O O O O O O O O Lu P P O", "tags": "111000110111011110001100110111010010110011110001111000000001000001000001122112111111121221121221221122221211112111222112122222222112112122121122111111111111111111111111", "positions_angstrom": [[7.097, 8.919, 13.28], [2.083, 3.457, 11.169], [6.066, 2.908, 9.245], [8.991, 2.382, 6.595], [5.299, 9.043, 7.495], [9.316, 6.219, 5.509], [0.894, 2.557, 11.751], [7.2, 2.192, 12.011], [4.609, 7.704, 8.077], [2.331, 6.198, 12.505], [5.898, 4.191, 10.204], [2.021, 0.292, 10.935], [9.418, 9.768, 7.857], [6.268, 0.968, 12.607], [7.091, 5.246, 9.931], [3.557, 7.039, 11.907], [4.445, 4.915, 9.912], [3.86, 3.095, 8.383], [1.38, 1.75, 6.954], [6.755, 5.609, 5.502], [2.106, 6.397, 14.047], [4.684, 7.718, 9.673], [10.026, 8.776, 5.508], [5.055, 3.831, 6.243], [6.066, 3.454, 11.72], [7.852, 1.698, 10.6], [8.08, 2.36, 7.949], [4.845, 7.736, 11.27], [5.866, 9.939, 12.932], [2.77, 1.673, 13.288], [10.437, 7.407, 7.707], [4.089, 8.819, 16.225], [5.292, 5.45, 6.175], [2.692, 6.386, 6.526], [2.755, 1.07, 9.714], [8.342, 5.941, 9.135], [6.193, 6.987, 11.818], [9.631, 5.787, 10.101], [0.071, 2.704, 6.868], [8.96, 0.892, 5.891], [1.818, 4.341, 9.838], [1.552, 1.1, 12.334], [0.966, 6.566, 11.728], [10.08, 7.02, 11.087], [9.948, 10.167, 6.359], [8.339, 5.241, 7.694], [8.464, 3.611, 5.676], [7.198, 1.768, 9.129], [8.881, 7.285, 12.164], [0.451, 0.225, 13.072], [2.721, 4.564, 12.218], [4.161, 2.634, 6.861], [5.199, 0.071, 8.009], [8.218, 5.172, 6.075], [0.951, 0.298, 6.356], [2.693, 2.35, 6.189], [10.4, 7.28, 6.076], [2.547, 5.174, 7.619], [3.906, 0.121, 8.988], [10.299, 8.376, 10.168], [8.208, 7.57, 8.976], [5.4, 6.366, 7.542], [3.919, 6.022, 5.492], [6.625, 0.3, 8.717], [1.715, 1.569, 8.518], [3.245, 2.402, 10.632], [4.995, 1.237, 6.883], [9.597, 8.398, 8.707], [3.162, 4.442, 8.947], [3.12, 7.67, 7.42], [1.366, 6.71, 5.675], [7.411, 7.366, 12.835], [0.187, 6.068, 20.464], [1.748, 9.222, 24.174], [1.75, 5.724, 24.178], [0.511, 1.705, 15.484], [0.93, 2.399, 18.682], [1.747, 2.222, 24.174], [6.366, 5.695, 18.46], [8.037, 5.928, 19.722], [3.413, 10.094, 17.74], [2.414, 1.369, 17.838], [7.351, 3.78, 18.433], [10.128, 3.984, 18.885], [7.712, 0.064, 18.179], [4.154, 3.974, 22.164], [5.402, 9.331, 20.558], [9.403, 3.98, 22.163], [2.899, 7.473, 23.749], [3.046, 8.938, 19.222], [0.068, 9.197, 20.514], [9.407, 7.472, 22.165], [3.056, 5.945, 19.806], [2.896, 0.473, 23.746], [6.674, 0.475, 22.361], [8.521, 3.828, 19.989], [0.313, 9.222, 22.644], [5.564, 5.724, 22.648], [1.354, 5.328, 19.077], [4.253, 7.64, 20.016], [9.4, 0.479, 22.162], [1.428, 3.974, 22.36], [9.44, 9.226, 24.112], [9.438, 2.227, 24.114], [5.469, 5.557, 20.469], [9.441, 5.724, 24.12], [2.882, 0.268, 15.652], [7.431, 6.306, 14.095], [9.373, 0.289, 20.099], [4.194, 3.971, 20.046], [6.678, 3.976, 22.358], [1.56, 3.885, 17.192], [0.21, 1.888, 20.474], [5.126, 0.699, 18.148], [4.15, 0.474, 22.164], [7.001, 5.724, 24.177], [4.191, 9.225, 24.122], [9.917, 0.998, 18.091], [1.289, 5.42, 15.544], [8.145, 0.475, 23.746], [5.304, 2.252, 20.455], [4.191, 5.722, 24.117], [8.15, 7.473, 23.748], [1.433, 7.474, 22.358], [2.896, 3.972, 23.748], [6.997, 2.226, 24.175], [6.681, 7.473, 22.36], [5.56, 2.225, 22.648], [6.999, 9.223, 24.175], [6.261, 0.471, 19.816], [5.476, 7.43, 18.539], [5.561, 9.223, 22.649], [1.321, 9.215, 17.201], [7.939, 1.81, 20.226], [0.311, 2.224, 22.645], [4.483, 2.469, 15.567], [8.148, 3.975, 23.748], [1.425, 0.473, 22.357], [2.374, 2.34, 15.881], [0.313, 5.725, 22.648], [9.189, 10.087, 16.111], [9.181, 7.645, 20.117], [4.156, 7.48, 22.167], [4.187, 2.224, 24.116], [4.208, 3.363, 13.644], [6.0, 2.644, 17.021], [2.586, 8.974, 14.078], [2.248, 3.545, 19.709], [2.493, 3.985, 14.796], [9.894, 7.822, 18.162], [0.526, 7.912, 17.135], [1.426, 6.617, 17.428], [6.561, 5.364, 15.034], [4.918, 10.061, 14.258], [6.525, 6.025, 16.412], [0.629, 10.0, 14.989], [8.096, 1.813, 16.458], [5.221, 5.182, 14.348], [4.999, 9.289, 11.736], [0.149, 7.685, 15.679], [8.311, 2.61, 13.023], [7.194, 3.971, 15.266], [10.136, 4.743, 15.0], [8.007, 9.29, 20.278], [9.213, 2.925, 14.842], [3.626, 9.559, 14.961], [8.71, 0.568, 17.136], [4.893, 4.208, 18.167]]}, "run_times": ["melt and quench of 2 cells with the learned potential PET-MAD, 64 runs (168 atoms): 2,691 to 5,800 s each on 4 vCPUs (AMD EPYC, Intel Xeon).", "r²SCAN relaxation, 128 runs (168 atoms): 142 to 1,393 s each on 16 vCPUs (AMD EPYC, Intel Xeon).", "HSE06 single point, 4 runs (168 atoms): 432 to 876 s each on 16 vCPUs (AMD EPYC, Intel Xeon)."]}